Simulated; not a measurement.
{"material": "amorphous SiO₂/largely crystalline HfO₂ with an oxide layer of In", "family": "dipole layers between amorphous silica and largely crystalline hafnia", "design": {"dopant": "In", "codopant": null, "share": 50}, "added_cations_1e14_per_cm2": {"In": 7.26}, "method": "Learned potentials made this structure. NEP89 quenched the two films, and PET-MAD relaxed them, and then, with every mass set to 25 u, melted the middle of the stack at 5000 K, held it at 3200 K for 4.5 ps, cooled it to 1400 K in 9 ps and then to 100 K, and relaxed it. r²SCAN at 500 eV (PAW, Γ point, dipole correction) then relaxed it for up to 12 steps, towards 0.12 eV/Å. Atoms tagged 0 stayed where the potentials put them, and those tagged 2 moved as one body. The undoped stacks' and crystalline oxides' values were calculated beforehand in the DFT code, with the same PAW files. A threshold shift is the vacuum step of a blank, which is the same stack with a layer of HfO₂, less this stack's.", "check_against_measurements": "This method missed its check: for six elements, differences between mean shifts were 0.32 V off, where 0.25 was allowed and predicting no change gives 0.44. That supports a large change's direction, and not its size. The other quantities are unchecked. No measured shift was compared for In.", "limits": "There is no silicon channel, gate metal or fixed charge, and the layer was put at the interface by hand. The potentials have no explicit long-range electrostatics. PET-MAD's energies favour large dipoles more than r²SCAN's do, so it probably exaggerates differences between layers. The slab's free faces can set its gap. The melt's height is fixed by an assumed volume for each oxide, which the added thickness mostly repeats.", "note": "This is one small glass. Its step scatters from glass to glass by 0.6 to 1.2 V, depending on the layer, so only the mean of many is a prediction. A state's shares are as the DFT code divides it among the atoms, and another division would give other shares.", "zero_of_the_shifts": "The blank only adds HfO₂ to HfO₂, which should shift nothing, yet its vacuum step lies 0.26 ± 0.05 V from that of the stack with no layer, for an unknown cause. So the zero of these shifts is unsure by about that much, and those from the blank were mostly more negative than the measured ones. This layer's mean shift is negative from the blank and positive from the stack with no layer, so the calculation doesn't show which way it moves a threshold.", "threshold_shift_of_all_cells_V": {"mean": -0.026, "standard_error": 0.066, "cells": 124, "mean_from_the_stack_with_no_layer": 0.25}, "r2SCAN": {"vacuum_step_hafnia_less_silica_eV": -1.278, "slab_gap_eV": 3.016, "highest_filled_state_shares": {"O": 0.95, "Si": 0.0, "Hf": 0.01, "In": 0.04}, "lowest_empty_state_shares": {"O": 0.57, "Si": 0.02, "Hf": 0.08, "In": 0.33}, "threshold_shift_V": -0.513, "largest_force_left_eV_per_angstrom": 0.479, "dopants": {"In": {"effective_coordination_number": 4.44, "oxygen_bond_angstrom": 2.093, "share_of_its_oxygens_on_Si": 0.36, "share_of_its_oxygens_on_Hf": 0.73}}, "Si_O_Si_bridges": 41, "oxygens_on_one_Si": 13, "O_O_bonds": 0}, "structure_from_the_learned_potentials": {"cell_angstrom": [10.5, 10.5, 29.0], "elements": "O O Si O Si O Si O O O O Si O Si O O Si O O O O O O Si O O O O Si O O O Si Si Si O O Si O O Si O Si O O Si Si O O Si O Si Si O Si Si O O O O O O O O O O O Si O O Si Si Hf O O Hf O Hf Hf O O O O O O Hf O Hf O O O O O Hf Hf O Hf Hf O O Hf Hf O O Hf Hf Hf O O Hf O Hf O O O O O O Hf Hf O O O Hf O Hf O O O O O O O O O O O O Hf O O O Hf Hf O O O O O O In O In In In O In In O O O In O In", "tags": "11100011000100101010111111001111011110100100110001010000101110011011010122222211221222221121222212211121121121211122221212121121112111112112112111111111111111111111", "positions_angstrom": [[7.137, 2.728, 10.149], [3.357, 5.648, 9.773], [2.482, 6.699, 10.669], [10.055, 2.446, 8.888], [4.059, 4.326, 5.938], [10.076, 6.903, 7.73], [1.504, 4.822, 15.156], [8.168, 1.471, 12.241], [9.13, 8.247, 5.852], [6.52, 6.773, 7.693], [8.006, 0.011, 5.784], [4.58, 8.916, 10.687], [5.602, 4.932, 5.872], [1.937, 6.441, 5.63], [1.356, 7.371, 9.652], [5.473, 0.71, 6.521], [6.444, 5.383, 11.911], [7.048, 4.171, 7.925], [7.061, 6.876, 12.07], [9.766, 10.467, 7.636], [8.916, 0.303, 10.028], [5.502, 8.056, 9.704], [4.098, 10.16, 9.666], [2.868, 0.412, 9.099], [4.739, 3.381, 9.292], [9.655, 7.151, 11.874], [3.003, 5.303, 5.092], [2.064, 6.485, 7.256], [8.827, 0.131, 11.619], [7.438, 4.113, 12.335], [2.032, 3.381, 9.312], [9.714, 5.981, 18.314], [3.913, 1.186, 6.365], [8.278, 7.725, 11.384], [6.305, 3.869, 9.357], [5.228, 9.577, 11.961], [1.974, 6.022, 11.991], [9.46, 9.825, 6.146], [6.265, 5.195, 10.297], [7.665, 1.368, 7.978], [1.809, 9.397, 5.888], [8.062, 7.788, 9.748], [6.841, 5.403, 6.87], [6.835, 9.361, 7.897], [8.056, 9.26, 11.977], [0.514, 3.235, 9.957], [6.793, 7.977, 8.752], [0.389, 10.054, 5.363], [3.007, 0.001, 5.655], [5.364, 1.702, 13.707], [3.948, 2.685, 5.646], [3.378, 4.248, 8.993], [1.074, 7.456, 8.091], [0.328, 6.162, 5.325], [9.141, 1.09, 8.653], [9.542, 6.713, 6.203], [5.096, 3.754, 16.637], [3.537, 4.511, 7.419], [2.423, 0.366, 12.272], [5.61, 2.082, 12.155], [10.309, 4.562, 10.424], [3.166, 1.264, 7.81], [1.465, 8.93, 7.451], [0.747, 2.303, 11.294], [3.344, 8.002, 11.085], [2.218, 7.992, 5.126], [10.374, 10.476, 12.107], [7.121, 2.607, 11.763], [8.254, 5.712, 6.09], [1.491, 0.364, 9.838], [6.946, 0.243, 7.027], [1.134, 0.751, 11.457], [9.939, 8.884, 23.47], [2.936, 2.386, 21.901], [8.184, 4.79, 23.897], [8.188, 0.976, 22.382], [9.934, 2.388, 21.899], [4.686, 0.976, 22.385], [3.119, 7.631, 16.238], [8.371, 1.07, 20.254], [2.936, 7.634, 21.885], [1.187, 10.028, 23.902], [4.806, 8.601, 17.401], [8.19, 10.032, 23.903], [9.938, 5.107, 22.082], [6.438, 8.885, 23.474], [6.436, 10.361, 22.093], [1.189, 6.222, 22.365], [6.599, 6.08, 17.62], [10.114, 1.326, 17.962], [4.684, 10.032, 23.908], [10.152, 9.498, 19.25], [9.942, 7.634, 21.882], [2.938, 3.64, 23.483], [6.437, 3.643, 23.478], [8.185, 2.346, 23.854], [2.804, 2.447, 19.789], [9.936, 3.641, 23.481], [9.939, 10.361, 22.086], [4.52, 6.226, 16.103], [4.628, 10.331, 18.391], [4.736, 5.249, 18.017], [4.689, 2.344, 23.858], [1.034, 3.664, 19.695], [7.85, 5.244, 18.881], [1.187, 0.975, 22.381], [10.022, 2.33, 19.816], [1.136, 6.748, 20.089], [1.187, 7.586, 23.841], [8.334, 10.353, 18.429], [1.188, 4.784, 23.898], [9.727, 7.595, 19.666], [1.996, 8.659, 17.581], [8.706, 2.068, 15.189], [6.437, 5.108, 22.077], [8.19, 7.592, 23.836], [6.432, 2.387, 21.898], [2.939, 5.105, 22.084], [3.014, 7.58, 19.711], [8.188, 6.225, 22.363], [6.139, 0.375, 14.262], [4.689, 4.789, 23.899], [8.153, 6.477, 20.326], [2.937, 8.883, 23.473], [1.246, 1.147, 20.238], [7.025, 1.467, 15.945], [1.183, 2.341, 23.855], [4.495, 6.319, 20.051], [1.71, 6.394, 15.454], [6.056, 4.103, 19.205], [6.439, 7.638, 21.884], [7.664, 10.115, 16.54], [8.493, 3.571, 19.735], [2.878, 1.195, 18.144], [7.466, 1.95, 17.848], [5.131, 5.336, 12.821], [4.691, 7.591, 23.836], [3.445, 9.469, 19.719], [6.637, 2.227, 19.674], [2.937, 10.359, 22.089], [6.736, 7.577, 14.855], [4.67, 1.611, 20.092], [4.688, 6.224, 22.364], [3.548, 2.455, 16.483], [3.611, 8.86, 14.689], [1.685, 1.101, 15.809], [2.934, 4.023, 15.101], [6.426, 0.006, 19.133], [8.16, 8.324, 18.418], [4.984, 1.077, 16.759], [5.748, 8.842, 13.736], [6.144, 2.861, 14.544], [0.072, 5.4, 12.268], [10.469, 2.251, 15.953], [1.16, 5.199, 18.319], [2.887, 6.318, 18.03], [2.614, 0.069, 14.243], [1.23, 10.405, 18.236], [0.852, 4.07, 16.546], [3.244, 3.711, 18.283], [0.428, 4.412, 14.034], [5.0, 4.747, 14.732], [3.869, 1.722, 14.327], [6.789, 8.034, 16.805]]}, "structure_after_r2SCAN": {"cell_angstrom": [10.5, 10.5, 29.0], "elements": "O O Si O Si O Si O O O O Si O Si O O Si O O O O O O Si O O O O Si O O O Si Si Si O O Si O O Si O Si O O Si Si O O Si O Si Si O Si Si O O O O O O O O O O O Si O O Si Si Hf O O Hf O Hf Hf O O O O O O Hf O Hf O O O O O Hf Hf O Hf Hf O O Hf Hf O O Hf Hf Hf O O Hf O Hf O O O O O O Hf Hf O O O Hf O Hf O O O O O O O O O O O O Hf O O O Hf Hf O O O O O O In O In In In O In In O O O In O In", "tags": "11100011000100101010111111001111011110100100110001010000101110011011010122222211221222221121222212211121121121211122221212121121112111112112112111111111111111111111", "positions_angstrom": [[7.162, 2.759, 10.161], [3.369, 5.697, 9.757], [2.512, 6.764, 10.66], [10.055, 2.446, 8.888], [4.059, 4.326, 5.938], [10.076, 6.903, 7.73], [1.608, 5.038, 15.213], [8.279, 1.534, 12.232], [9.13, 8.247, 5.852], [6.52, 6.773, 7.693], [8.006, 0.011, 5.784], [4.641, 8.957, 10.693], [5.602, 4.932, 5.872], [1.937, 6.441, 5.63], [1.36, 7.39, 9.649], [5.473, 0.71, 6.521], [6.518, 5.425, 11.927], [7.048, 4.171, 7.925], [7.093, 6.933, 12.082], [9.766, 10.467, 7.636], [8.928, 0.304, 10.027], [5.501, 8.046, 9.698], [4.209, 10.232, 9.678], [2.953, 0.47, 9.154], [4.749, 3.422, 9.316], [9.688, 7.187, 11.86], [3.003, 5.303, 5.092], [2.064, 6.485, 7.256], [8.892, 0.162, 11.621], [7.572, 4.189, 12.311], [2.044, 3.401, 9.324], [9.868, 6.141, 18.475], [3.913, 1.186, 6.365], [8.313, 7.77, 11.381], [6.319, 3.897, 9.373], [5.338, 9.615, 11.94], [2.023, 6.084, 11.988], [9.46, 9.825, 6.146], [6.297, 5.222, 10.318], [7.665, 1.368, 7.978], [1.809, 9.397, 5.888], [8.066, 7.821, 9.751], [6.841, 5.403, 6.87], [6.835, 9.361, 7.897], [8.103, 9.302, 12.001], [0.521, 3.24, 9.966], [6.793, 7.977, 8.752], [0.389, 10.054, 5.363], [3.007, 0.001, 5.655], [5.527, 1.862, 13.828], [3.948, 2.685, 5.646], [3.382, 4.282, 9.002], [1.074, 7.456, 8.091], [0.328, 6.162, 5.325], [9.141, 1.09, 8.653], [9.542, 6.713, 6.203], [5.187, 3.961, 16.748], [3.537, 4.511, 7.419], [2.434, 0.513, 12.503], [5.738, 2.195, 12.262], [10.326, 4.574, 10.439], [3.166, 1.264, 7.81], [1.465, 8.93, 7.451], [0.754, 2.33, 11.318], [3.355, 8.09, 11.056], [2.218, 7.992, 5.126], [10.427, 10.477, 12.107], [7.227, 2.673, 11.776], [8.254, 5.712, 6.09], [1.622, 0.395, 9.967], [6.946, 0.243, 7.027], [1.203, 0.803, 11.567], [10.088, 9.038, 23.622], [3.084, 2.541, 22.053], [8.333, 4.945, 24.048], [8.337, 1.131, 22.533], [10.082, 2.543, 22.05], [4.835, 1.131, 22.536], [3.26, 7.906, 16.179], [8.514, 1.189, 20.385], [3.084, 7.789, 22.036], [1.336, 10.183, 24.054], [4.939, 8.817, 17.475], [8.339, 10.187, 24.054], [10.086, 5.262, 22.234], [6.587, 9.04, 23.626], [6.585, 10.516, 22.244], [1.338, 6.377, 22.516], [6.757, 6.271, 17.75], [10.282, 1.466, 18.122], [4.833, 10.186, 24.059], [10.384, 9.573, 19.309], [10.091, 7.789, 22.034], [3.086, 3.794, 23.634], [6.585, 3.798, 23.629], [8.334, 2.501, 24.005], [2.935, 2.672, 19.918], [10.084, 3.795, 23.632], [10.087, 10.516, 22.238], [4.667, 6.419, 16.202], [4.726, 10.545, 18.425], [4.871, 5.481, 18.079], [4.837, 2.499, 24.01], [1.129, 3.843, 19.819], [7.98, 5.373, 19.007], [1.336, 1.13, 22.532], [10.159, 2.482, 19.961], [1.29, 6.872, 20.26], [1.336, 7.741, 23.992], [8.484, 10.501, 18.558], [1.336, 4.939, 24.05], [9.839, 7.72, 19.813], [2.097, 9.436, 16.762], [8.86, 2.223, 15.329], [6.586, 5.262, 22.228], [8.339, 7.747, 23.987], [6.581, 2.542, 22.049], [3.088, 5.259, 22.236], [3.16, 7.677, 19.953], [8.337, 6.38, 22.514], [6.321, 0.531, 14.353], [4.837, 4.944, 24.05], [8.276, 6.583, 20.47], [3.086, 9.038, 23.624], [1.405, 1.343, 20.401], [7.179, 1.621, 16.056], [1.332, 2.496, 24.006], [4.661, 6.462, 20.194], [1.855, 6.606, 15.502], [6.175, 4.25, 19.27], [6.588, 7.792, 22.035], [7.823, 10.276, 16.682], [8.597, 3.701, 19.903], [2.994, 1.494, 18.258], [7.618, 2.113, 17.971], [5.232, 5.342, 12.869], [4.84, 7.746, 23.987], [3.191, 9.597, 19.49], [6.762, 2.379, 19.786], [3.086, 10.514, 22.24], [6.961, 7.782, 14.934], [4.774, 1.754, 20.229], [4.836, 6.378, 22.515], [3.628, 2.658, 16.544], [3.909, 8.994, 14.596], [1.885, 1.597, 15.812], [3.049, 4.244, 15.18], [6.512, 0.195, 19.219], [8.26, 8.495, 18.616], [5.102, 1.276, 16.884], [5.971, 8.993, 13.733], [6.295, 3.03, 14.663], [0.13, 5.448, 12.268], [10.592, 2.469, 16.141], [1.351, 5.367, 18.414], [2.952, 6.754, 18.131], [2.747, 0.205, 14.479], [1.46, 10.517, 18.366], [0.948, 4.335, 16.631], [3.304, 4.041, 18.432], [0.522, 4.623, 14.108], [5.12, 4.923, 14.824], [4.04, 1.862, 14.453], [6.921, 8.213, 16.893]]}, "run_times": ["melt and quench of 2 cells with the learned potential PET-MAD, 64 runs (164 atoms): 2,241 to 4,167 s each on 4 vCPUs (AMD EPYC, Intel Xeon).", "r²SCAN relaxation, 127 runs (164 atoms): 98 to 1,196 s each on 16 vCPUs (AMD EPYC, Intel Xeon).", "HSE06 single point, 4 runs (164 atoms): 420 to 508 s each on 16 vCPUs (AMD EPYC)."]}